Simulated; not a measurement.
{"step": "CH2CHCHCHO* + O* → CH2CHCHCO* + OH*", "face": "Rh(111)", "about": "Part of a network of reactions for the thermal atomic layer deposition of Rh on itself. The slab was cut from the crystal at rev-vdW-DF2's lattice (a = 3.811 Å), and is 6.6 Å thick, with its lowest 50% of atoms held. In rev-vdW-DF2's tests of this slab with Cl, CO and an adatom, a finer k-mesh than the energies' moved an energy of adsorption by up to 0.01 eV (0.6%), a wider cell (where the site was the same) by 0.04 eV (2.1%), and more held layers by 0.06 eV (3.0%), where the percentages are of those energies' mean size. The clean slab has no moment in rev-vdW-DF2, but r²SCAN+rVV10 has a magnetic state that is 3 meV an atom lower, which isn't used.", "method": "Plane-wave PAW DFT in our DFT code. rev-vdW-DF2 made the structures and vibrations, from starts that learned potentials proposed, and r²SCAN+rVV10, optB88-vdW and RPBE are single points on those structures. optB88-vdW is close kin to rev-vdW-DF2, so their agreement shows little, and RPBE has no dispersion, so it binds large fragments too weakly. A star marks what is adsorbed. Each fragment is alone in its cell on a clean face, where a film that grows is crowded and rough. Energies are electronic, with no zero-point energy unless they say so. The slab is Rh64, with its lowest 32 atoms held, in a cell of 1.01 nm² by 22.5 Å, with a dipole correction. Its k-mesh is 2×2 shifted for structures and 3×3 shifted for energies, which are extrapolated from a Gaussian smearing of 0.2 eV. Each energy had a search for lower electronic states. rev-vdW-DF2's also tested for a magnet, and the other methods have spin only where it found one. Wavenumbers are with the slab held still, so by the reduced mass the stretch of a bond to one of its atoms is too low, by up to about half where that atom is much the lighter. Reactants and products are each at their lowest found, and apart, from runs that aren't among those timed here. Atoms count as bonded within 1.22 times the sum of their covalent radii plus 0.1 Å, and hollows of different stacking aren't told apart.", "search": "The learned potential PET-MAD began 18 scans and 40 guesses with the bonds half made, and refined the lowest, which it also tried at 24 other places. Another learned potential climbed from 32 copies of the lowest tops. DFT tried 2 of the lowest paths, and a lower one may exist. Moves between sites and conformers are taken to be faster than the step. One calculator jumped between all these structures, which is the likely cause of any warning on its trajectory's energy.", "known_errors": ["Against 15 barriers of small molecules on Ru, Rh, Ir and NiAl, derived from measurements (three are those of functionals that match molecular beams, one of them RPBE), the mean absolute error was 0.41 eV (46% of the mean size) in rev-vdW-DF2, 0.50 (55%) in r²SCAN+rVV10, 0.35 (39%) in optB88-vdW and 0.16 (18%) in RPBE. On average rev-vdW-DF2 put the 7 from the gas 0.56 eV (77%) too low, the 5 splittings on the surface 0.29 eV (31%) too low and the 3 recombinations 0.28 eV (22%) too high. In rev-vdW-DF2, 29 differences between them of over 0.2 eV (0.87 on average) were 58% off, and 86% had the right sign. So rev-vdW-DF2 missed our pass mark (0.2 eV and 25%, with differences under 50% off and 85% right in sign). RPBE met it. Trends between faces are barely tested. No measured case had a halogen, a precursor or a large ligand, or was on Mo or a silicide.", "A random 162 steps were searched again on PET-MAD alone, about three times as hard and from another seed. In rev-vdW-DF2 its top was over 0.1 eV lower (about 14% of a typical barrier) in 24, and that much higher in 11. Only 10 of the lower ones were converged saddles that lead to the products, and those were at most 0.5 eV lower.", "As a test of the program alone, VASP made r²SCAN+rVV10 single points on the same structures for 1099 steps of smaller fragments without spin. Its barriers differed from our DFT code's by a mean 0.004 eV (0.6% of their mean size), and by at most 0.03."], "outcome": "The top is a saddle that was converged on DFT's forces, with a negative curvature along its mode. DFT relaxations from its two sides gave the structures before and after it. Those could stop at 0.05 eV/Å, so either may be a shelf and no true minimum.", "top_above_the_reactants_eV": {"rev-vdW-DF2": 1.31, "r²SCAN+rVV10": 1.38, "optB88-vdW": 1.41, "RPBE": 1.42, "range": "0.11 eV, 8% of their mean size (0.10 eV without RPBE)"}, "reaction_energy_eV": {"rev-vdW-DF2": -0.03, "r²SCAN+rVV10": -0.08, "optB88-vdW": 0.04, "RPBE": 0.06, "range": "0.14 eV, of values near zero (0.12 eV without RPBE)", "signs": "differ"}, "rates": {"about": "By transition-state theory, at kT/h over the highest in free energy of the top and the two sides, with no tunnelling, diffusion or count of equivalent paths. Where two fragments meet, a constant is per site, and is to be multiplied by both coverages. The adsorbate's atoms vibrate harmonically on a rigid slab, with imaginary modes and those under 50 cm⁻¹ raised to that, which understates the entropy of what is loosely bound.", "°C": [200, 300, 400], "forward": {"rev-vdW-DF2_zero_point_change_to_the_top_eV": -0.17, "rev-vdW-DF2_prefactor_over_the_top_at_300_°C_per_s": "6.7e+12", "log10_rate_constant_per_s": {"rev-vdW-DF2": [0.6, 2.8, 4.3], "r²SCAN+rVV10": [-0.2, 2.2, 3.8], "optB88-vdW": [-0.5, 1.9, 3.6], "RPBE": [-0.6, 1.8, 3.5], "range": [1.2, 1.0, 0.8], "range_without_RPBE": [1.1, 0.9, 0.7]}}, "backward": {"rev-vdW-DF2_zero_point_change_to_the_top_eV": -0.13, "rev-vdW-DF2_prefactor_over_the_top_at_300_°C_per_s": "5.7e+12", "log10_rate_constant_per_s": {"rev-vdW-DF2": [-0.1, 2.2, 3.8], "r²SCAN+rVV10": [-1.3, 1.1, 2.9], "optB88-vdW": [-0.4, 1.9, 3.5], "RPBE": [-0.4, 1.9, 3.6], "range": [1.2, 1.1, 0.9], "range_without_RPBE": [1.2, 1.1, 0.9]}}}, "in_rev-vdW-DF2": {"apart": {"CH2CHCHCHO*": "C to 1 Rh (×4); O to 1 Rh", "O*": "O to 3 Rh", "CH2CHCHCO*": "C to 1 Rh (×3); C to 3 Rh; O to 1 Rh", "OH*": "O to 3 Rh"}, "along_the_path": {"before": {"eV_against_the_top_on_the_structures_mesh": -0.98, "parting_C8–H9_Å": 1.11, "forming_H9–O11_Å": 2.33, "bonded": "C to 1 Rh (×3); O to 1 Rh; O to 3 Rh"}, "top": {"eV_against_the_top_on_the_structures_mesh": 0.0, "parting_C8–H9_Å": 1.45, "forming_H9–O11_Å": 1.36, "bonded": "C to 1 Rh (×3); C to 3 Rh; H to 1 Rh; O to 1 Rh; O to 3 Rh"}, "after": {"eV_against_the_top_on_the_structures_mesh": -1.26, "parting_C8–H9_Å": 2.65, "forming_H9–O11_Å": 0.98, "bonded": "C to 1 Rh (×3); C to 3 Rh; O to 1 Rh; O to 2 Rh"}}, "at_the_top": {"bonds_to_the_slab_Å": {"C1–Rh(s)": [2.16], "C4–Rh(s)": [2.22], "C6–Rh(s)": [2.18], "C8–Rh(s)": [2.23, 2.36, 2.5], "H9–Rh(s)": [1.83], "O10–Rh(s)": [2.08], "O11–Rh(s)": [2.04, 2.07, 2.21]}, "own_bonds_Å": {"C1–C4": 1.42, "C4–C6": 1.46, "C6–C8": 1.44, "C8–O10": 1.3}, "bader_charge_e": -1.03, "bader_charges_e": {"C1": -0.09, "C4": -0.06, "C6": -0.07, "C8": 0.47, "O10": -0.99, "O11": -0.83}, "work_function_eV": {"clean": 5.43, "with_it": 4.95}, "d_band_centre_of_the_bonded_atoms_when_clean_eV": -1.77, "largest_move_of_a_slab_atom_Å": 0.2, "wavenumbers_cm-1": "1590i 110 124 153 231 243 311 320 337 354 386 443 463 524 588 728 802 877 914 931 981 1037 1098 1204 1249 1345 1370 1382 1444 3005 3015 3027 3089", "structure_Å": "C1 0.00 0.00 2.26; H2 -0.03 1.08 2.45; H3 0.90 -0.50 2.63; C4 -1.21 -0.75 2.23; H5 -1.15 -1.80 2.53; C6 -2.57 -0.22 2.18; H7 -3.33 -0.76 2.77; C8 -2.91 1.12 1.80; H9 -2.04 2.29 1.79; O10 -4.06 1.66 2.07; O11 -1.77 3.57 1.43; Rh(s) -0.36 -0.48 0.19; Rh(s) -3.09 -0.48 0.08; Rh(s) -1.74 1.84 0.04; Rh(s) -4.52 1.88 0.05; Rh(s) -3.12 4.26 0.06; Rh(s) -0.37 4.23 0.06"}}, "run_times": ["a search for a fragment's poses with the learned potential PET-MAD (74 atoms): 390 s on 16 vCPUs (AMD EPYC).", "a search for a step's saddles with the learned potential PET-MAD (75 atoms): 1,504 s on 16 vCPUs (AMD EPYC).", "rev-vdW-DF2 search for a saddle and its ends in our DFT code, with the learned potential PET-MAD choosing the steps (75 atoms): 421 s on 16 vCPUs (AMD EPYC).", "rev-vdW-DF2 relaxation of a slab in our DFT code (64 atoms): 27 s on 16 vCPUs (AMD EPYC).", "rev-vdW-DF2 single point on a slab in our DFT code, with a search for lower electronic states, 3 runs (64 to 75 atoms): 21 to 301 s each on 16 vCPUs (AMD EPYC).", "r²SCAN+rVV10 single point on a slab in our DFT code, with a search for lower electronic states, 2 runs (64 to 75 atoms): 103 to 166 s each on 16 vCPUs (AMD EPYC).", "optB88-vdW single point on a slab in our DFT code, with a search for lower electronic states, 2 runs (64 to 75 atoms): 43 to 101 s each on 16 vCPUs (AMD EPYC).", "RPBE single point on a slab in our DFT code, with a search for lower electronic states, 2 runs (64 to 75 atoms): 26 to 47 s each on 16 vCPUs (AMD EPYC).", "searches for saddles and their ends with a learned potential, and not DFT (75 atoms): 8 s on one shared H100.", "rev-vdW-DF2 force constants of an adsorbate by finite differences in our DFT code, 2 runs (75 atoms): 460 to 838 s each on 16 vCPUs (AMD EPYC, Intel Xeon)."]}